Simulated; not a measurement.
{"formula": "Li4NbO4", "space_group": "I4/m", "property": "surface energy and work function", "of": {"face": "(1 2 1)", "terminations": ["Li, with 2 O at 1.00 Å beneath it as cut", "2 O, with Li2Nb at 0.95 Å beneath it as cut"]}, "method": {"name": "r²SCAN on a slab", "program": "dft", "known_error": "In our r²SCAN tests, work functions were 0.2 eV too low on average and up to 0.7 (37 faces of 16 crystals), and five elements' mean surface energies within 21% of measurement; compounds' are untested."}, "notes": ["The surface stress is rough: in our test on one face of a metal, it went from 0.8 to 1.9 N/m with the mesh and the thickness.", "The cut isn't flat, but goes round some atoms.", "The cut breaks 19.8 Li–O (1.92 to 2.05 Å) and 2.5 Nb–Nb (3.27 Å) bonds per nm², for the two new faces together.", "The slab's two sides differ, so its energy and stress are their means, and any pair of numbers is in the order of the terminations.", "The slab is bare and stoichiometric. A learned potential (PET-OMat) chose its cut and starting positions, from which r²SCAN relaxed it, with its middle held. A reconstruction may have been missed, and no other thickness was tried."], "caution": "Some of these results are doubtful; see the notes after them.", "structure": {"cell": {"a": 7.634, "c": 3.266}, "sites": [["Li", "8h", 0.1573, 0.3345, 0], ["Nb", "2a", 0, 0, 0], ["O", "8h", 0.0797, 0.7587, 0]], "relaxed_in": "r²SCAN", "starting_structure": "a calculated one from the Alexandria database", "slab": {"atoms": 45, "thickness_A": 11.8, "surface_cell": {"a": 5.64, "b": 7.29, "gamma": 78.8}}}, "values": {"mean_surface_energy_J_per_m2": 0.91, "work_function_eV": [1.74, 4.05], "mean_tensile_surface_stress_averaged_over_directions_N_per_m": 0.0, "outer_atoms_move_out_from_slab_middle_A": [{"Li": 0.13}, {"O": {"least": -0.1, "greatest": 0.46}}]}, "ground_state": {"method": "r²SCAN", "program": "dft", "energy_above_hull_meV_per_atom": 106, "magnetic_order": "none"}, "notes_on_the_results": {"notes": ["Relaxing forms new Li–O bonds of 1.84 Å in place of severed ones.", "It moves O atoms by up to 2.2 Å, so the values are of a face that has rearranged, and may no longer end as it was cut.", "Relaxed in a learned potential, the crystal itself gains a little by distorting, which may have lowered this surface energy by up to 0.07 J/m²."]}, "run_times": {"this_property": ["The learned potential PET-OMat, first guess at the structure, which DFT may not use (9 atoms): 8 s on 4 vCPUs (Intel Xeon).", "The learned potential PET-OMat, screening and relaxations of candidate slabs, 4 runs (at most 112 atoms): from 38 s (1 face) to 6.5 min (15 faces) on 16 vCPUs, summing to 10 min.", "r²SCAN relaxation in a fixed cell, 3 runs (cell with vacuum): from 26 s (63 atoms, 25 k-points, 6 steps) to 1.9 min (45 atoms, 35 k-points, 7 steps) on 16 vCPUs (Intel Xeon), summing to 2.9 min.", "r²SCAN single point, 5 runs: from 20 s (63 atoms, 64 k-points, cell with vacuum) to 2.8 min (45 atoms, 80 k-points, cell with vacuum) on 16 vCPUs, summing to 5.1 min.", "r²SCAN single point (9 atoms, 2,560 k-points): 13 s on 4 vCPUs (Intel Xeon 6975P-C).", "Together these used 4.8 vCPU-hours.", "These runs were for 3 cuts of its faces together."]}}